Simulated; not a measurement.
{"formula": "Co3OF5", "space_group": "Cm", "property": "relaxed structure and formation energy", "method": {"name": "r²SCAN+U (U = 2.3 eV on Co)", "program": "dft", "known_error": "On oxides and halides with a U in our tests, it missed measured formation enthalpies by 0.03 eV per atom and volumes by 1% on average. Its competing phases and elements may have used any of our builds. Put on one zero, their energies agreed within 0.13 meV per atom in nine of ten, but about one magnetic run in fifty ended in another state."}, "notes": ["A learned potential took the relaxation's first steps, and DFT finished it. No distortion of lower symmetry was looked for, except any that an order of spins or orbitals brings, so the crystal may be unstable against one.", "The hull is built from a list of measured and predicted phases of these elements, in the same method. Most of those were relaxed by a learned potential and then loosely by DFT, which in a few left the potential's cell as it was.", "The energies of the metals with a U, and of O₂, F₂ and Cl₂, each have a shift that is fitted to measured formation enthalpies.", "In our tests on fluorides of Cr and Co, the method favoured the metal's higher valence by about 0.2 eV per metal atom, which bears on the energy above the hull.", "A label such as Co1 counts that element's sites, in the structure's order.", "The formation energy is relative to Co's fitted energy, O₂'s fitted energy and F₂'s fitted energy.", "In our tests on five chlorides and bromides, the gap in r²SCAN with a U was up to 1.5 eV too narrow. We have tested no fluoride, whose gap may be several eV too narrow.", "r²SCAN+U can choose the wrong magnetic order, or give one to a crystal that really has none."], "caution": "Some of these results are doubtful; see the notes after them.", "values": {"formation_energy_eV_per_atom": -2.093, "energy_above_hull_meV_per_atom": 46, "band_gap_eV": 1.32, "gap_is_direct": false, "least_direct_gap_eV": 1.51, "density_g_per_cm3": 4.71, "volume_Å3_per_atom": 11.27, "magnetic_order": "ferrimagnetic", "kind_of_order_is_decided_in_this_method": false, "net_moment_μB_per_formula_unit": 1.0, "dimensions_of_bonding": 3, "is_polar": true, "nearest_neighbours_Å": {"Co–O": 1.73, "Co–F": 1.97}, "neighbours": {"Co1 and Co4": "1 O at 1.73 to 1.74 Å and 5 F at 2.00 to 2.05 Å [CoOF₅ octahedron, uneven bonds, angles 78 to 100°]", "Co2 and Co5": "1 O at 2.00 to 2.01 Å and 5 F at 2.02 to 2.12 Å [CoOF₅ octahedron, angles 77 to 104°]", "Co3": "2 O at 1.97 and 1.98 Å and 4 F (3 at 2.05 and 1 at 2.13 Å) [CoO₂F₄ octahedron, angles 79 to 106°]", "Co6": "6 F (1 at 1.97, 1 at 1.99 and 4 at 2.06 Å) [CoF₆ octahedron, angles 78 to 101°]", "O1 and O2": "3 Co (1 at 1.73 to 1.74 and 2 at 1.97 to 2.01 Å)", "F1 and F4": "3 Co at 2.00 to 2.13 Å", "F2 and F3": "3 Co at 1.97 to 2.05 Å", "F5, F6 and F7": "3 Co at 2.03 to 2.06 Å"}, "shortest_distances_of_other_pairs_Å": {"Co–Co": 3.09}, "lowest_mixture_of_other_formulas": [{"formula": "CoF2", "space_group": "P4_2/mnm", "share_of_atoms": 0.833, "formation_energy_eV_per_atom": -2.363, "structure_is_from": "the Materials Project"}, {"formula": "Co3O4", "space_group": "Fd-3m", "share_of_atoms": 0.13, "formation_energy_eV_per_atom": -1.309, "structure_is_from": "the Materials Project"}, {"formula": "O2", "share_of_atoms": 0.037}], "energy_above_that_mixture_meV_per_atom": 46}, "structure": {"cell": {"a": 8.991, "b": 6.696, "c": 7.156, "beta": 109.6}, "sites": [["Co", "2a", 0, 0, 0], ["Co", "2a", -0.0019, 0, 0.5224], ["Co", "2a", 0.3186, 0, 0.8639], ["Co", "2a", 0.3342, 0, 0.3361], ["Co", "2a", 0.6522, 0, 0.1862], ["Co", "2a", 0.6578, 0, 0.6863], ["O", "2a", 0.0906, 0, 0.8197], ["O", "2a", 0.4229, 0, 0.1558], ["F", "2a", 0.2349, 0, 0.5479], ["F", "2a", 0.5523, 0, 0.8867], ["F", "2a", 0.763, 0, 0.4827], ["F", "2a", 0.8935, 0, 0.2106], ["F", "4b", 0.1556, 0.1932, 0.1909], ["F", "4b", 0.3265, 0.3059, 0.8561], ["F", "4b", 0.4907, 0.1965, 0.516]], "relaxed_in": "r²SCAN+U (U = 2.3 eV on Co)", "before_relaxation": {"source": "a calculated one from the Materials Project", "space_group": "Cm", "cell": {"a": 9.016, "b": 6.784, "c": 7.264, "beta": 109.86}, "sites": [["Co", "2a", 0, 0, 0], ["Co", "2a", 0.0012, 0, 0.5139], ["Co", "2a", 0.3138, 0, 0.865], ["Co", "2a", 0.3348, 0, 0.3324], ["Co", "2a", 0.653, 0, 0.1818], ["Co", "2a", 0.6601, 0, 0.6808], ["O", "2a", 0.1029, 0, 0.8081], ["O", "2a", 0.4246, 0, 0.1502], ["F", "2a", 0.2398, 0, 0.5369], ["F", "2a", 0.5464, 0, 0.8782], ["F", "2a", 0.7661, 0, 0.4775], ["F", "2a", 0.8936, 0, 0.2099], ["F", "4b", 0.1634, 0.1954, 0.1792], ["F", "4b", 0.3273, 0.3048, 0.8466], ["F", "4b", 0.4966, 0.1951, 0.5055]]}}, "notes_on_the_results": {"notes": ["Through their 1 O and 5 F, Co1, Co2, Co4 and Co5 each share edges with 2 Co, and corners with 8 Co (Co–O/F–Co 126 to 136°). Through its 2 O and 4 F, Co3 shares edges with 2 Co, and corners with 8 Co (Co–O/F–Co 127 to 136°). Through its 6 F, Co6 shares edges with 2 Co, and corners with 8 Co (Co–F–Co 126 to 132°).", "Another structure of this formula, one from the Materials Project in space group Pmn2_1, lies 2 meV per atom below the crystal, which counts as a tie, and has nearly the same volume.", "Occupations of the d shells' natural orbitals, out of 1 for each spin, with U = 2.3 eV on Co: Co1, majority 1.00 × 4, 0.99 and minority 1.00, 0.31, 0.28, 0.25, 0.11; Co2, majority 1.00 × 2, 0.99 × 2, 0.98 and minority 1.00 × 2, 0.11, 0.08, 0.03; Co3, majority 1.00, 0.99 × 2, 0.98, 0.95 and minority 1.00 × 2, 0.12, 0.10, 0.04; Co4, majority 1.00 × 4, 0.99 and minority 1.00, 0.31, 0.28, 0.27, 0.11. Other sites are left out.", "The electrons with a U may settle in several states, and this is the lowest that a search found in this cell.", "The band gap runs from the top of the valence bands at a point near k = (0.83, 0, −0.27) in the majority spin to the bottom of the conduction bands at the zone-boundary point k = (1, 0, 0) in the other. The least direct gap within one spin lies at the zone-boundary point k = (1, 0, 0). Here k is in the reciprocal axes of the conventional cell."]}, "run_times": {"relaxation_and_ground_state": ["The learned potential PET-OMat, first guess at the structure, which DFT may not use (18 atoms): 9 s on 4 vCPUs (AMD EPYC).", "r²SCAN+U single point (18 atoms, 48 k-points, spin-polarised): 89 s on 4 vCPUs (AMD EPYC).", "r²SCAN+U search for the lowest filling of the orbitals, 2 runs (18 atoms, 16 k-points, spin-polarised, light settings): 56 s to 12 min each on 4 vCPUs (Intel Xeon).", "r²SCAN+U single point, 38 runs: from 16 s (18 atoms, 30 k-points, light settings) to 82 s (18 atoms, 48 k-points, spin-polarised) on 4 vCPUs (Intel Xeon), summing to 30 min.", "r²SCAN+U single point, 19 runs (spin-polarised): from 8 s (36 atoms, 18 k-points, light settings) to 81 s (18 atoms, 192 k-points) on 16 vCPUs, summing to 7.2 min.", "r²SCAN+U relaxation, 5 runs (spin-polarised): from 16 s (18 atoms, 48 k-points, 8 steps) to 52 s (36 atoms, 24 k-points, 6 steps) on 16 vCPUs, summing to 2.6 min.", "r²SCAN+U single point with band energies, 2 runs (18 atoms, 192 k-points, spin-polarised): 36 s (bands at 35 k-points) and 60 s (bands at 103 k-points) on 16 vCPUs (Intel Xeon).", "Together these used 6.1 vCPU-hours."]}}